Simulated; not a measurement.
{"formula": "NaFe2O3", "space_group": "P2_1/m", "property": "band gap and magnetic moments under pressure", "method": {"name": "r²SCAN+U (U = 2.5 eV on Fe), from cells of slightly less and more volume with the shape and atoms relaxed, at 0 K", "program": "dft", "known_error": "In our tests of r²SCAN on nine mostly stiff crystals without moments, the gap's dE/d ln V was on average 1.0 eV from the measured one and its dE/dP 7 meV per GPa, though a soft crystal's error per GPa can be many times that, and those tests say nothing of a magnet's slopes."}, "notes": ["The remaining notes are on the crystal's structure and ground state.", "In our tests on oxides, the gap in r²SCAN with a U missed measured ones by 0.5 eV on average, and was about as often too wide as too narrow.", "r²SCAN+U can choose the wrong magnetic order, or give one to a crystal that really has none.", "With a U, an order of the d orbitals can distort a crystal far more than it really does."], "caution": "Some of these results are doubtful; see the notes after them.", "structure": {"cell": {"a": 5.401, "b": 3.051, "c": 7.703, "beta": 90.55}, "sites": [["Na", "2e", 0.2448, 0.25, 0.0037], ["Fe", "2e", 0.591, 0.25, 0.3296], ["Fe", "2e", 0.912, 0.25, 0.6657], ["O", "2e", 0.275, 0.25, 0.4964], ["O", "2e", 0.5671, 0.25, 0.7981], ["O", "2e", 0.9082, 0.25, 0.2096]], "relaxed_in": "r²SCAN+U (U = 2.5 eV on Fe)", "starting_structure": "a calculated one from the Materials Project"}, "values": {"gap_slope_with_pressure_meV_per_GPa": -13.9, "gap_slope_with_log_volume_eV": 1.79, "least_direct_gap_slope_with_log_volume_eV": 0.85, "log_moment_slope_with_log_volume": 0.1, "hydrostatic_bulk_modulus_GPa": 129}, "ground_state": {"method": "r²SCAN+U", "program": "dft", "energy_above_hull_meV_per_atom": 15, "band_gap_eV": 0.74, "magnetic_order": "ferrimagnetic"}, "notes_on_the_results": {"notes": ["With 2% less and more volume (steps of 0.02 in ln V), and the shape and atoms relaxed, in the same magnetic order, the pressure changes by +2.71 and −2.45 GPa, which is a bulk modulus of 129 GPa. Each 1% of volume changes a by 0.34%, b by 0.24% and c by 0.42%, and the angles too.", "The r²SCAN+U gap changes by −35 meV when squeezed and by +36 meV when stretched, so dE/d ln V is 1.79 eV and dE/dP is −13.9 meV per GPa.", "The least direct gap changes by −18 meV when squeezed and by +16 meV when stretched, so its dE/d ln V is 0.85 eV and its dE/dP is −6.6 meV per GPa.", "The integral of the spin density's size, which is 1.41 μB per atom, changes by −0.21% when squeezed and by +0.20% when stretched, so d ln m/d ln V is 0.10. The net moment doesn't change.", "Its elastic constants didn't settle whether the structure is mechanically stable, and these results are for it with its symmetry kept.", "A slope of under 1 eV in the volume is within the method's error, so even its sign is unsure.", "The remaining notes are on the crystal's structure and ground state.", "The crystal's relaxation began in space group P-3m1 with 6 atoms in the primitive cell, and didn't keep that symmetry.", "The lowest calculated mixture of competing phases rests on the fitted energy of Fe, with which that metal's compounds are usually off by 0.1 eV for each of its atoms, and seldom by over 0.3. Alloys and other metal-rich compounds of Fe are left out in r²SCAN+U, and one of them might lower the mixture.", "Against the structure on which the magnetic orders were first compared, the lowest one's relaxation strains the crystal by up to 2.0% and shifts atoms by up to 0.21 Å."]}, "run_times": {"this_property": ["r²SCAN+U relaxation in a fixed cell, 7 runs (12 atoms, 288 k-points, spin-polarised): from 16 s (1 step) to 65 s (7 steps) on 16 vCPUs (AMD EPYC), summing to 5.6 min.", "r²SCAN+U single point with band energies, 3 runs (12 atoms, 288 k-points, spin-polarised): from 14 s (bands at 82 k-points) to 18 s (bands at 69 k-points) on 16 vCPUs (AMD EPYC), summing to 49 s.", "Together these used 1.7 vCPU-hours."]}}